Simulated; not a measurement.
{"formula": "AgInGeS4", "space_group": "I-4", "property": "effective masses", "method": {"name": "r²SCAN without spin–orbit coupling or phonons, as the bare bands' conductivity masses, averaged over each edge's carriers at 300 K", "program": "The DFT code and BoltzTraP2 26.3.1", "known_error": "In our tests against HSE06 with spin–orbit coupling, r²SCAN's mean masses were 8% off for the electrons of 12 semiconductors and 13% off for the holes of nine, which were mostly too light."}, "notes": ["A carrier's mass is the harmonic mean over directions.", "The distance to the next band is the least at one k-point, among the states within 0.1 eV of the edge.", "Coordinates of k are in the reciprocal axes of the conventional cell.", "The remaining notes are on the crystal's structure and ground state.", "r²SCAN puts Cu's and Ag's filled d levels too high, so such a compound's gap is typically 0.6 to 1.1 eV too narrow, and can close."], "values": {"electron_mass_mₑ": 0.27, "electron_masses_by_direction_mₑ": {"in the ab plane": 0.26, "along c": 0.27}, "electron_density_of_states_mass_mₑ": 0.25, "effective_density_of_conduction_states_at_300_K_per_cm3": 3.2e+18, "conduction_bottom_at": "Γ", "distance_to_the_next_conduction_band_eV": 1.29, "hole_mass_mₑ": 1.9, "hole_masses_by_direction_mₑ": {"in the ab plane": 1.6, "along c": 3.8}, "hole_density_of_states_mass_mₑ": 5.1, "effective_density_of_valence_states_at_300_K_per_cm3": 2.9e+20, "valence_top_at": "near k = (0.04, 0.62, 0)", "distance_to_the_next_valence_band_eV": 0.14}, "structure": {"cell": {"a": 5.607, "c": 10.465}, "sites": [["Ag", "2a", 0, 0, 0], ["In", "2c", 0, 0.5, 0.25], ["Ge", "2b", 0, 0, 0.5], ["S", "8g", 0.2065, 0.2424, 0.6277]], "relaxed_in": "r²SCAN", "starting_structure": "a calculated one, made by putting other elements into a structure from the Materials Project or the Crystallography Open Database and relaxing it with the learned potential PET-OMat"}, "ground_state": {"method": "r²SCAN", "program": "dft", "energy_above_hull_meV_per_atom": 0, "magnetic_order": "none"}, "run_times": {"this_property": ["r²SCAN single point with band energies, 3 runs (7 atoms, 4×4×4 k-mesh): from 7 s (bands at 1 k-point) to 12 s (bands at 67 k-points) on 4 vCPUs (AMD EPYC), summing to 30 s.", "r²SCAN single point with band energies, 4 runs (7 atoms, 4×4×4 k-mesh): from 10 s (bands at 264 k-points) to 17 s (bands at 320 k-points) on 16 vCPUs (AMD EPYC), summing to 53 s.", "BoltzTraP2, band interpolation and Boltzmann transport (7 atoms, 4 bands, 618 irreducible k-points): 36 s on 4 vCPUs (AMD EPYC).", "Together these used 19 vCPU-minutes."]}}